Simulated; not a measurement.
{"formula": "K3NaTh2O6", "space_group": "C2/c", "property": "point defect", "of": {"defect": "N on O's site", "site": ["O", "8f", 0.151, 0.2671, 0.6521]}, "method": {"name": "HSE06 supercell at one k-point, with the atoms held where r²SCAN left them after a search in PBEsol, and corrected for its size", "program": "VASP 6.6.1, with our DFT code for the band gap and the permittivities, and pydefect 0.10.1 for the correction"}, "notes": ["Charges from +1 to −1 were calculated, in a supercell of 72 atoms whose images lie 10.9 Å apart. There, at one mean-value k-point, away from Γ, VASP relaxed twelve defect structures with PBEsol, and then, with r²SCAN, the best at each charge that the defect held. A relaxation stops, often at its first step in the second functional, once it is predicted to gain under 4 meV more in the first or 8 meV in the second, and that gain is counted. One that runs out of steps may have up to 50 meV left. The size correction (after Kumagai and Oba) uses a static permittivity of 8.9 to 14.8 by axis. Of three sites it is on the one that is lowest at a charge of −1, by 0.00 and 0.01 eV in PBEsol. Its other charges were started only there, and on another site its levels may differ.", "Each charge's spin was chosen at a k-point that splits degenerate levels, and in PBEsol unless another came close there, so a higher one may be the true one. Only the nearest neighbours are listed, so longer bonds may be left out.", "The remaining notes are on the crystal's structure and ground state.", "The gap in r²SCAN is typically 20 to 30% too narrow, by our tests.", "With spin–orbit coupling a gap in r²SCAN is usually too narrow, so it needn't be nearer the real one than the gap without."], "caution": "Some of these results are doubtful; see the notes after them.", "structure": {"cell": {"a": 6.292, "b": 10.904, "c": 12.613, "beta": 99.54}, "sites": [["K", "4c", 0.25, 0.25, 0], ["K", "8f", 0.2326, 0.0776, 0.4998], ["Na", "4e", 0, 0.9164, 0.25], ["Th", "4e", 0, 0.2506, 0.25], ["Th", "4e", 0, 0.5833, 0.25], ["O", "8f", 0.0991, 0.4166, 0.1517], ["O", "8f", 0.151, 0.2671, 0.6521], ["O", "8f", 0.1503, 0.0995, 0.1527]], "relaxed_in": "r²SCAN", "starting_structure": "a measured one from the Crystallography Open Database"}, "values": {"host_band_gap_eV": 5.26, "stable_charges": [1, 0, -1], "transition_levels": [{"charges": "+1/0", "above_valence_band_eV": 1.18, "below_conduction_band_eV": 4.08}, {"charges": "0/-1", "above_valence_band_eV": 2.53, "below_conduction_band_eV": 2.73}]}, "ground_state": {"method": "r²SCAN", "program": "our DFT code", "energy_above_hull_meV_per_atom": 3, "magnetic_order": "none"}, "notes_on_the_results": {"notes": ["VASP then ran HSE06 on three of the defect's structures and on the perfect cell, with the atoms held. Those are the states that were stable in r²SCAN or might become so, and the hybrid hasn't tested any other charge. The valence-band top is the perfect cell's highest level, moved by r²SCAN's step from its k-point to the true top, and the gap of 5.3 eV is HSE06's by our DFT code. These values leave out spin–orbit coupling, which narrows the ground state's gap by 0.22 eV.", "As the Fermi level rises through the gap, the defect's charge goes from +1 to 0, then −1. (+1/0) lies 1.18 eV above the valence-band top and 4.08 eV below the conduction-band bottom. (0/−1) lies 2.53 eV above the valence-band top and 2.73 eV below the conduction-band bottom.", "Counting from the valence-band top, the study from r²SCAN's energies, in the same gap, has (+1/0) at 1.20 eV; (0/−1) at 2.56 eV.", "At a charge of −1, it has 2 Th at 2.27 Å, 1 Na at 2.56 Å and 1 K at 2.77 Å, where O had 2 Th at 2.34 Å, 1 Na at 2.61 Å and 1 K at 2.75 Å. At a charge of 0, with one unpaired electron and 70% of the atoms' spin on one N, it has 2 Th at 2.28 to 2.48 Å, 1 Na at 2.58 Å and 1 K at 2.83 Å, where O had 2 Th at 2.34 Å, 1 Na at 2.61 Å and 1 K at 2.75 Å. At a charge of +1, with two unpaired electrons and 79% of the atoms' spin on one N, it has 2 Th at 2.55 Å, 1 Na at 2.60 Å, 3 K at 2.91 Å and 1 O at 3.07 Å, where O had 2 Th at 2.34 Å, 1 Na at 2.61 Å, 3 K at 2.75 to 2.92 Å and 1 O at 2.95 Å.", "HSE06 often makes so wide a gap too narrow, by a few tenths of an eV or, in the widest, by over 2 eV, so levels may lie further from one edge or both than is given, and one just inside the true gap may be missed."], "on_the_method": {"known_error": "Only two deep acceptors' levels were checked, which were 0.06 and 0.13 eV deeper than measured."}}, "run_times": {"this_property": ["Our DFT code, r²SCAN single point (24 atoms, 30 k-points): 11 s on 4 vCPUs (AMD EPYC).", "Our DFT code, HSE06 single point with band energies (24 atoms, 12 k-points, bands at 1 k-point): 1.8 min on 16 vCPUs (Intel Xeon).", "Our DFT code, r²SCAN single point with band energies (24 atoms, 50 k-points, bands at 4 k-points): 15 s on 16 vCPUs (Intel Xeon).", "Our DFT code, r²SCAN DFPT Γ-point phonons, permittivity and Born charges with their ground state (24 atoms, 30 k-points, further k-points of its own for the field's response): 64 s on 16 vCPUs (AMD EPYC).", "pydefect, finite-size charge corrections, 14 runs: 2 to 3 s each on 4 vCPUs, summing to 30 s.", "Its runs, timed or not, include those on the perfect crystal, and the semilocal search for the defect's structures."]}}